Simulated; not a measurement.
{"formula": "LiTlCaF6", "space_group": "P4_2nm", "property": "spin–orbit splittings at the band edges", "method": {"name": "r²SCAN with spin–orbit coupling", "program": "dft", "known_error": "In our tests on 11 semiconductors with no atom heavier than tellurium, r²SCAN's split-off energies were typically 5% under the measured ones (in Carrier and Wei, arXiv:cond-mat/0403409), while its gaps are usually too narrow, and its spin splittings have had only one test against measurement (Sakano et al., arXiv:1205.3005)."}, "notes": ["The bands, and so the gap, were made self-consistent with spin–orbit coupling, with no atom moved.", "Coordinates of k are in the reciprocal axes of the conventional cell.", "The remaining notes are on the crystal's structure and ground state.", "The gap of a halide in r²SCAN is typically 25 to 35% too narrow, by our tests."], "values": {"r²SCAN_gap_without_the_coupling_eV": 4.3, "r²SCAN_gap_with_the_coupling_eV": 4.27, "valence_top_at": "near k = (0.5, 0.04, 0.5)", "conduction_bottom_at": "Γ", "valence_spin_splitting_meV": 14, "valence_spin_splitting_coefficient_α_eV_Å": 0.13, "conduction_spin_splitting_meV": 0, "conduction_spin_splitting_coefficient_α_eV_Å": "under 0.05"}, "structure": {"cell": {"a": 5, "c": 10.115}, "sites": [["Li", "2a", 0, 0, 0], ["Tl", "2a", 0, 0, 0.3339], ["Ca", "2a", 0, 0, 0.667], ["F", "4c", 0.1853, 0.1853, 0.1619], ["F", "4c", 0.1937, 0.1937, 0.8427], ["F", "4c", 0.2055, 0.2055, 0.4946]], "relaxed_in": "r²SCAN", "starting_structure": "a calculated one from the Alexandria database"}, "ground_state": {"method": "r²SCAN", "program": "dft", "energy_above_hull_meV_per_atom": 65, "magnetic_order": "none"}, "notes_on_the_results": {"notes": ["Without the coupling, neither edge is a threefold level that lies clear of the other bands, so no split-off energy is given.", "Spins at the valence edge: the band's two branches lie 14 meV apart. The edge lies 0.052 Å⁻¹ from R, where time reversal makes them meet, and 1.4 meV higher than the band there. Near R they part by 2αk, with a linear coefficient α of 0.13 eV Å along [0 1 0] and next to nothing across it. The spins keep mostly to one axis, along [1 0 0]. Their component along it makes up 100% of their squared length, with each direction of k weighted by its splitting squared. The points that are equivalent to it, or nearly, have other axes, and over them all the share is 50%. Rashba's pattern makes up 50% of the spins' squared length, with the same weights.", "Spins at the conduction edge: the band's two branches lie within 1 meV of each other. Near Γ they have no splitting that is linear in k, or one with a coefficient under 0.05 eV Å."]}, "run_times": {"this_property": ["r²SCAN+SOC single point with band energies (18 atoms, 75 k-points, with a search for the band edges over many further k-points): 28 s on 16 vCPUs (AMD EPYC)."]}}